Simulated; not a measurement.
{"formula": "Ir2SnSi", "space_group": "Pmmn", "property": "Mössbauer parameters", "of": {"nucleus": "193Ir"}, "method": {"name": "r²SCAN", "program": "dft", "known_error": "These runs use's own PAW data, which differ from the ground state's."}, "notes": ["Spin–orbit coupling is left out, which can move the gradients at and beside Ir and Sn. In our tests it moved some heavy elements' by next to nothing, and Bi's in Bi₂Se₃ by over half."], "structure": {"origin_choice": 2, "cell": {"a": 3.751, "b": 5.635, "c": 6.349}, "sites": [["Ir", "4e", 0.25, 0.0016, 0.1951], ["Sn", "2a", 0.25, 0.25, 0.5747], ["Si", "2b", 0.25, 0.75, 0.8905]], "relaxed_in": "r²SCAN", "starting_structure": "a calculated one from the Open Quantum Materials Database"}, "values": {"sites": {"Ir": {"isomer_shift_mm_per_s": -0.23, "quadrupole_splitting_mm_per_s": -3.43, "Vzz_1e21_V_per_m2": -21.3, "asymmetry": 0.51, "Vzz_axis": "along b"}}}, "ground_state": {"method": "r²SCAN", "program": "dft", "energy_above_hull_meV_per_atom": 2, "magnetic_order": "none"}, "notes_on_the_results": {"notes": ["The parameters are for atoms at rest. Velocities are for the γ ray of 73 keV. The splitting has the sign of eQVzz, for the ground level's tabulated quadrupole moment Q of +751 mb (Stone, IAEA, INDC(NDS)-0833, 2021).", "By Löwdin's projections in the DFT code, Ir's d orbitals hold 8.18 electrons, and dxy + dx²−y² − (dxz + dyz)/2 − dz² is +0.13, with z along the axis of Vzz. These counts move charge from anions to cations, so they compare only between sites with like neighbours, and to about 0.03 electron. A positive imbalance makes Vzz more positive, but uneven p orbitals, which aren't counted, often outweigh it.", "The isomer shift is against Ir metal, from the density at the nucleus by a straight line that is fitted to the measured shifts of 7 sites. So few sites make the known error itself unsure, and five of them are complex ions, which we calculated in salts of our own choice."]}, "run_times": {"this_property": ["r²SCAN single point with electric field gradients (8 atoms, 2,880 k-points): 92 s on 4 vCPUs (Intel Xeon).", "r²SCAN single point with electric field gradients on a coarser k-mesh as a check (8 atoms, 1,344 k-points): 27 s on 4 vCPUs (Intel Xeon).", "r²SCAN single point (8 atoms, 672 k-points): 27 s on 4 vCPUs (AMD EPYC).", "Together these used 9.7 vCPU-minutes."]}}